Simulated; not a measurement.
{"material": "amorphous SiO₂/largely crystalline HfO₂ with an oxide layer of 75% Ti and 25% Yb", "family": "dipole layers between amorphous silica and largely crystalline hafnia", "design": {"dopant": "Ti", "codopant": "Yb", "share": 25}, "added_cations_1e14_per_cm2": {"Ti": 5.44, "Yb": 1.81}, "method": "Learned potentials made this structure. NEP89 quenched the two films, and PET-MAD relaxed them, and then, with every mass set to 25 u, melted the middle of the stack at 5000 K, held it at 3200 K for 4.5 ps, cooled it to 1400 K in 9 ps and then to 100 K, and relaxed it. r²SCAN in VASP at 420 eV (PAW, Γ point, dipole correction) then relaxed it for up to 12 steps, towards 0.12 eV/Å. Atoms tagged 0 stayed where the potentials put them, and those tagged 2 moved as one body. A threshold shift is the vacuum step of a blank, which is the same stack with a layer of HfO₂, less this stack's. The learned potential is poor for open 4f shells, so it melted Lu in place of Yb, and only the DFT relaxation tells the two apart. There Yb is trivalent, with its 4f electrons held in the core, so their levels are left out of the gap. Our DFT code has no PAW file of Eu, Gd or Yb with 4f in the core, so VASP calculated these cells. The undoped ones are our DFT code's.", "check_against_measurements": "This method missed its check: for six elements, differences between mean shifts were 0.32 V off, where 0.25 was allowed and predicting no change gives 0.44. That supports a large change's direction, and not its size. The other quantities are unchecked. Measured with Ti alone, in other stacks: about +0.25 V for 1 nm of its oxide (Maeng et al., Applied Physics Letters 96, 082905, 2010). No measured shift was compared for Yb.", "limits": "There is no silicon channel, gate metal or fixed charge, and the layer was put at the interface by hand. The potentials have no explicit long-range electrostatics. PET-MAD's energies favour large dipoles more than r²SCAN's do, so it probably exaggerates differences between layers. The slab's free faces can set its gap. The melt's height is fixed by an assumed volume for each oxide, which the added thickness mostly repeats.", "note": "This is one small glass. Its step scatters from glass to glass by 0.6 to 1.2 V, depending on the layer, so only the mean of many is a prediction. A state's shares are of its weight inside VASP's PAW spheres, and another division would give other shares.", "zero_of_the_shifts": "The blank only adds HfO₂ to HfO₂, which should shift nothing, yet its vacuum step lies 0.26 ± 0.05 V from that of the stack with no layer, for an unknown cause. So the zero of these shifts is unsure by about that much, and those from the blank were mostly more negative than the measured ones. This layer's mean shift is negative from the blank and positive from the stack with no layer, so the calculation doesn't show which way it moves a threshold.", "threshold_shift_of_all_cells_V": {"mean": -0.087, "standard_error": 0.07, "cells": 126, "mean_from_the_stack_with_no_layer": 0.182}, "r2SCAN": {"vacuum_step_hafnia_less_silica_eV": -1.228, "slab_gap_eV": 2.784, "highest_filled_state_shares": {"Si": 0.0, "O": 0.93, "Hf": 0.04, "Yb": 0.0, "Ti": 0.03}, "lowest_empty_state_shares": {"Si": 0.0, "O": 0.08, "Hf": 0.01, "Yb": 0.01, "Ti": 0.91}, "threshold_shift_V": -0.191, "largest_force_left_eV_per_angstrom": 0.048, "dopants": {"Ti": {"effective_coordination_number": 4.68, "oxygen_bond_angstrom": 1.903, "share_of_its_oxygens_on_Si": 0.43, "share_of_its_oxygens_on_Hf": 0.38}, "Yb": {"effective_coordination_number": 5.33, "oxygen_bond_angstrom": 2.212, "share_of_its_oxygens_on_Si": 0.6, "share_of_its_oxygens_on_Hf": 0.1}}, "Si_O_Si_bridges": 41, "oxygens_on_one_Si": 14, "O_O_bonds": 0}, "structure_from_the_learned_potentials": {"cell_angstrom": [10.5, 10.5, 29.0], "elements": "Si O O Si Si Si Si O O Si Si O Si O O O O O O Si O O Si O O O O Si O Si O Si O O O O O O Si O O O Si O Si O Si Si O Si O Si Si O O Si O O O O O O O Si O Si O O O O O O O O O Hf Hf Hf O O O Hf O Hf O Hf O Hf Hf Hf O O O Hf O O Hf Hf O O Hf Hf O O O Hf O O Hf O O Hf O O O O O Hf Hf O O Hf O O Hf O O Hf Hf O O O O O O O O O O O Hf O O O O O O O O Yb O Ti O Ti O Ti O Ti Yb Ti O O O O O Ti O", "tags": "00011000001101010111011001100101111101110100111110001101111001001010101012121222221222212211211211212121112211121121212211221222211121121121112211111111111111111111111", "positions_angstrom": [[0.76, 0.581, 5.928], [4.452, 4.374, 8.093], [8.65, 3.185, 6.816], [3.251, 4.127, 16.343], [9.718, 4.696, 10.596], [4.683, 7.5, 6.627], [5.706, 1.906, 6.02], [0.191, 9.733, 6.634], [2.17, 0.05, 5.275], [8.631, 1.666, 6.227], [7.064, 6.09, 10.755], [3.508, 4.013, 10.634], [9.533, 9.768, 7.777], [1.679, 3.298, 18.452], [4.379, 6.017, 6.014], [8.211, 5.006, 11.074], [1.183, 1.844, 6.853], [9.775, 0.611, 11.612], [3.766, 5.491, 12.758], [7.338, 1.985, 14.127], [5.341, 3.475, 5.755], [5.69, 10.47, 9.599], [4.082, 6.132, 14.208], [3.704, 10.429, 7.53], [3.813, 7.754, 7.983], [0.123, 2.201, 13.564], [0.202, 5.953, 11.066], [9.352, 4.511, 7.42], [2.787, 3.875, 6.117], [7.137, 6.678, 13.616], [4.206, 8.718, 5.636], [4.062, 5.414, 11.169], [9.95, 9.894, 9.343], [7.223, 6.72, 18.051], [8.134, 2.34, 12.755], [2.274, 8.975, 16.434], [7.197, 1.58, 5.477], [5.435, 8.067, 10.15], [3.567, 3.387, 9.158], [5.648, 5.353, 10.865], [8.646, 0.603, 7.47], [10.151, 3.291, 11.284], [1.56, 3.396, 7.064], [2.054, 3.38, 8.609], [3.865, 7.971, 9.624], [7.87, 7.85, 14.516], [0.379, 7.293, 12.036], [9.646, 2.102, 12.245], [3.341, 6.601, 10.339], [7.62, 7.162, 7.776], [9.89, 1.242, 5.234], [4.726, 0.668, 8.56], [6.048, 9.438, 10.798], [4.23, 5.012, 15.362], [8.622, 8.436, 7.772], [9.28, 9.765, 10.823], [7.385, 6.742, 9.319], [3.924, 1.822, 9.407], [1.831, 4.814, 16.503], [9.582, 4.357, 9.016], [0.354, 4.46, 6.785], [9.833, 8.408, 11.5], [4.675, 0.869, 5.3], [4.265, 4.461, 6.469], [9.646, 3.133, 17.91], [3.661, 10.243, 5.905], [3.134, 9.268, 10.238], [8.454, 5.859, 7.191], [8.014, 5.442, 14.09], [5.608, 1.663, 7.637], [5.825, 2.624, 14.018], [6.298, 7.531, 6.888], [10.09, 8.514, 20.012], [6.544, 1.562, 23.764], [2.546, 0.496, 17.804], [5.106, 1.561, 22.238], [6.12, 1.391, 18.302], [10.362, 5.056, 22.234], [6.218, 10.31, 21.951], [8.989, 5.055, 23.702], [3.692, 6.816, 21.758], [10.356, 1.561, 22.235], [7.307, 10.244, 18.036], [5.104, 8.562, 22.243], [3.69, 10.314, 21.755], [7.691, 10.31, 23.336], [8.95, 3.301, 21.75], [3.346, 6.958, 19.652], [7.694, 6.809, 23.336], [7.695, 3.306, 23.334], [2.234, 8.787, 19.54], [5.329, 8.807, 16.419], [3.733, 8.566, 23.716], [0.902, 5.187, 18.343], [7.486, 5.034, 19.904], [8.944, 6.811, 21.751], [3.349, 10.444, 19.709], [8.743, 10.248, 19.581], [1.292, 8.561, 23.763], [2.28, 5.177, 19.924], [2.441, 6.811, 23.34], [8.535, 3.273, 19.66], [6.227, 3.309, 21.942], [10.031, 4.959, 20.014], [10.209, 10.251, 18.092], [3.276, 3.366, 19.693], [0.978, 3.309, 21.943], [6.55, 5.057, 23.763], [0.852, 1.504, 18.369], [0.062, 7.88, 15.908], [1.992, 6.84, 18.122], [2.443, 3.309, 23.337], [7.54, 1.488, 19.835], [4.73, 6.803, 18.234], [0.97, 6.811, 21.95], [4.812, 4.95, 20.114], [0.968, 10.312, 21.949], [8.658, 6.768, 19.639], [2.439, 10.312, 23.34], [8.985, 8.561, 23.706], [6.862, 3.294, 18.137], [6.074, 8.453, 18.425], [3.734, 1.561, 23.712], [3.7, 3.307, 21.754], [5.972, 5.12, 18.489], [6.219, 6.812, 21.952], [1.298, 5.058, 23.763], [10.355, 8.562, 22.236], [5.11, 5.058, 22.239], [1.349, 10.111, 14.159], [9.823, 4.989, 15.869], [7.562, 8.521, 19.859], [8.941, 10.312, 21.749], [4.154, 3.922, 17.74], [4.792, 1.736, 19.878], [6.545, 8.56, 23.766], [2.201, 1.546, 20.074], [5.019, 1.281, 16.425], [1.292, 1.564, 23.764], [10.044, 1.565, 20.028], [0.706, 8.418, 18.074], [9.978, 6.763, 18.131], [3.738, 5.06, 23.708], [8.984, 1.556, 23.708], [7.659, 9.623, 10.902], [7.174, 0.423, 14.361], [4.12, 10.278, 14.678], [1.74, 8.092, 12.424], [8.166, 2.616, 15.399], [6.088, 9.232, 14.423], [5.278, 9.633, 12.24], [1.478, 1.424, 14.452], [3.03, 2.707, 15.477], [1.522, 8.336, 14.872], [4.805, 10.176, 18.339], [9.714, 3.174, 16.081], [10.489, 6.776, 13.569], [9.39, 6.526, 14.974], [3.035, 9.83, 12.279], [4.414, 1.713, 14.673], [3.018, 7.266, 14.59], [5.561, 6.864, 14.066], [4.812, 8.515, 20.144], [2.967, 1.467, 13.295], [7.159, 7.094, 12.049], [3.927, 10.025, 16.597], [0.58, 1.862, 16.144]]}, "structure_after_r2SCAN": {"cell_angstrom": [10.5, 10.5, 29.0], "elements": "Si O O Si Si Si Si O O Si Si O Si O O O O O O Si O O Si O O O O Si O Si O Si O O O O O O Si O O O Si O Si O Si Si O Si O Si Si O O Si O O O O O O O Si O Si O O O O O O O O O Hf Hf Hf O O O Hf O Hf O Hf O Hf Hf Hf O O O Hf O O Hf Hf O O Hf Hf O O O Hf O O Hf O O Hf O O O O O Hf Hf O O Hf O O Hf O O Hf Hf O O O O O O O O O O O Hf O O O O O O O O Yb O Ti O Ti O Ti O Ti Yb Ti O O O O O Ti O", "tags": "00011000001101010111011001100101111101110100111110001101111001001010101012121222221222212211211211212121112211121121212211221222211121121121112211111111111111111111111", "positions_angstrom": [[0.76, 0.581, 5.928], [4.452, 4.374, 8.093], [8.65, 3.185, 6.816], [3.237, 3.891, 16.13], [9.77, 4.645, 10.582], [4.683, 7.5, 6.627], [5.706, 1.906, 6.02], [0.191, 9.733, 6.634], [2.17, 0.05, 5.275], [8.631, 1.666, 6.227], [7.12, 6.043, 10.742], [3.531, 3.969, 10.618], [9.533, 9.768, 7.777], [1.572, 3.061, 18.191], [4.379, 6.017, 6.014], [8.284, 4.985, 11.101], [1.183, 1.844, 6.853], [9.854, 0.533, 11.594], [3.794, 5.385, 12.701], [7.291, 1.901, 13.884], [5.341, 3.475, 5.755], [5.722, 10.47, 9.569], [4.108, 5.984, 14.156], [3.704, 10.429, 7.53], [3.813, 7.754, 7.983], [0.039, 2.182, 13.555], [0.286, 5.878, 11.016], [9.352, 4.511, 7.42], [2.787, 3.875, 6.117], [7.157, 6.551, 13.591], [4.206, 8.718, 5.636], [4.119, 5.356, 11.13], [10.009, 9.875, 9.32], [7.128, 6.461, 17.758], [8.109, 2.258, 12.528], [2.234, 8.797, 16.223], [7.197, 1.58, 5.477], [5.494, 8.043, 10.051], [3.571, 3.366, 9.141], [5.706, 5.298, 10.831], [8.646, 0.603, 7.47], [10.219, 3.224, 11.225], [1.56, 3.396, 7.064], [2.054, 3.38, 8.609], [3.903, 7.937, 9.607], [7.89, 7.718, 14.49], [0.41, 7.2, 11.988], [9.663, 2.042, 12.162], [3.408, 6.567, 10.33], [7.62, 7.162, 7.776], [9.89, 1.242, 5.234], [4.726, 0.668, 8.56], [6.106, 9.401, 10.718], [4.28, 4.802, 15.246], [8.622, 8.436, 7.772], [9.339, 9.705, 10.792], [7.438, 6.709, 9.318], [3.915, 1.804, 9.398], [1.823, 4.584, 16.256], [9.582, 4.357, 9.016], [0.354, 4.46, 6.785], [9.888, 8.331, 11.441], [4.675, 0.869, 5.3], [4.265, 4.461, 6.469], [9.561, 2.841, 17.618], [3.661, 10.243, 5.905], [3.165, 9.223, 10.217], [8.454, 5.859, 7.191], [8.024, 5.302, 14.043], [5.608, 1.663, 7.637], [5.776, 2.518, 13.757], [6.298, 7.531, 6.888], [9.996, 8.245, 19.714], [6.43, 1.302, 23.446], [2.535, 0.334, 17.53], [4.992, 1.301, 21.92], [6.046, 1.143, 18.056], [10.248, 4.796, 21.916], [6.104, 10.05, 21.633], [8.875, 4.795, 23.384], [3.578, 6.556, 21.441], [10.242, 1.3, 21.917], [7.233, 10.004, 17.745], [4.99, 8.302, 21.926], [3.576, 10.054, 21.438], [7.577, 10.049, 23.018], [8.836, 3.04, 21.433], [3.257, 6.714, 19.343], [7.58, 6.548, 23.018], [7.581, 3.045, 23.016], [2.165, 8.559, 19.238], [5.283, 8.608, 16.166], [3.619, 8.306, 23.398], [0.816, 4.948, 18.044], [7.396, 4.785, 19.61], [8.83, 6.55, 21.434], [3.271, 10.208, 19.418], [8.651, 10.001, 19.28], [1.178, 8.301, 23.445], [2.204, 4.937, 19.599], [2.327, 6.55, 23.023], [8.441, 3.02, 19.353], [6.113, 3.049, 21.625], [9.931, 4.705, 19.697], [10.154, 10.02, 17.846], [3.168, 3.116, 19.412], [0.864, 3.048, 21.625], [6.436, 4.796, 23.446], [0.774, 1.267, 18.128], [0.022, 7.773, 15.754], [1.882, 6.612, 17.844], [2.329, 3.048, 23.019], [7.458, 1.228, 19.548], [4.646, 6.536, 17.942], [0.856, 6.55, 21.632], [4.724, 4.69, 19.822], [0.854, 10.051, 21.632], [8.557, 6.506, 19.333], [2.325, 10.052, 23.022], [8.871, 8.3, 23.388], [6.791, 3.035, 17.873], [5.988, 8.192, 18.137], [3.62, 1.301, 23.394], [3.586, 3.047, 21.437], [5.893, 4.857, 18.218], [6.105, 6.551, 21.635], [1.184, 4.798, 23.445], [10.241, 8.301, 21.918], [4.996, 4.798, 21.921], [1.338, 10.002, 14.012], [9.88, 4.783, 15.734], [7.485, 8.268, 19.54], [8.827, 10.051, 21.431], [4.095, 3.615, 17.52], [4.7, 1.475, 19.612], [6.431, 8.3, 23.448], [2.1, 1.285, 19.797], [5.005, 1.075, 16.159], [1.178, 1.304, 23.447], [9.94, 1.324, 19.747], [0.611, 8.18, 17.841], [9.868, 6.516, 17.821], [3.624, 4.799, 23.39], [8.87, 1.295, 23.391], [7.72, 9.567, 10.828], [7.144, 0.338, 14.135], [4.085, 10.072, 14.409], [1.764, 7.995, 12.419], [8.108, 2.536, 15.149], [6.125, 9.108, 14.251], [5.336, 9.555, 12.153], [1.476, 1.301, 14.301], [3.001, 2.494, 15.237], [1.488, 8.151, 14.644], [4.747, 9.932, 18.078], [9.723, 2.945, 15.788], [10.508, 6.675, 13.508], [9.405, 6.369, 14.952], [3.077, 9.761, 12.251], [4.412, 1.522, 14.41], [2.998, 7.061, 14.534], [5.58, 6.72, 14.019], [4.722, 8.252, 19.838], [2.946, 1.33, 13.062], [7.182, 7.045, 12.042], [3.855, 9.835, 16.349], [0.589, 1.613, 15.969]]}, "run_times": ["melt and quench of 2 cells with the learned potential PET-MAD, 64 runs (167 atoms): 2,597 to 5,814 s each on 4 vCPUs (AMD EPYC, Intel Xeon).", "r²SCAN relaxation in VASP, 128 runs (167 atoms): 1,083 to 16,173 s each on 16 vCPUs (AMD EPYC, Intel Xeon).", "HSE06 single point in VASP, 4 runs (167 atoms): 1,856 to 2,210 s each on 16 vCPUs (AMD EPYC, Intel Xeon)."]}